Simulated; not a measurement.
{"formula": "FeCm2SbO7", "space_group": "Imma", "property": "magnetic ground state among collinear orders", "method": {"name": "r²SCAN+U (U = 2.5 eV on Fe)", "program": "dft", "known_error": "On oxides and halides with a U in our tests, it told rightly whether a magnet has a net moment or is an antiferromagnet in 158 of 184, missed measured ordered moments by 0.3 μB on average, and gave an order to 10 of 11 that really have none."}, "notes": ["The moments are spins alone, and a site's is that within a sphere whose radius is about 0.4 of its atom's shortest bond.", "A label such as Cm1 counts that element's sites, in the structure's order.", "The values with spin–orbit coupling rest on a further run, with no atom moved and the spins started along c. All the others leave it out.", "Nearly all the compounds of Cm from which the hull is built are copies of like elements' compounds, so a missing competing phase is likelier than usual.", "The fillings of the 5f orbitals in these states weren't compared, so some of the difference between them may not be a coupling of the spins.", "In our tests on oxides, the gap in r²SCAN with a U missed measured ones by 0.5 eV on average, and was about as often too wide as too narrow.", "With spin–orbit coupling a gap in r²SCAN+U is usually too narrow, so it needn't be nearer the real one than the gap without."], "caution": "Some of these results are doubtful; see the notes after them.", "structure": {"cell": {"a": 7.334, "b": 7.429, "c": 10.406}, "sites": [["Fe", "4c", 0.25, 0.25, 0.25], ["Cm", "4a", 0, 0, 0], ["Cm", "4d", 0.25, 0.25, 0.75], ["Sb", "4b", 0, 0, 0.5], ["O", "4e", 0, 0.25, 0.1671], ["O", "4e", 0, 0.25, 0.5748], ["O", "4e", 0, 0.25, 0.8738], ["O", "16j", 0.1992, 0.0395, 0.3752]], "relaxed_in": "r²SCAN+U (U = 2.5 eV on Fe)", "starting_structure": "a guess, made by putting other elements into another crystal's structure, with its cell estimated from like compounds, by learned potentials and a fit to DFT's volumes"}, "values": {"magnetic_order": "antiferromagnetic", "kind_of_order_is_decided_in_this_method": true, "net_moment_μB_per_formula_unit": 0.0, "site_moments_μB": {"Fe": [4.03, -4.03], "Cm1": [6.32, -6.32], "Cm2": [6.27, -6.27], "O4": [0.07, -0.07]}, "with_spin_orbit": {"sizes_of_spin_moments_μB": {"Fe": 4.03, "Cm": 6.12}}, "without_it_on_the_same_k_points": {"sizes_of_spin_moments_μB": {"Fe": 4.03, "Cm": 6.3}}, "list_of_orders": [{"order": "the ground state's order (spins opposed in all of the Fe–Fe pairs at 3.67 Å, all of the Cm2–Cm2 pairs at 3.67 Å, none of the Cm2–Fe pairs at 3.71 Å, all of the Cm1–Cm1 pairs at 3.71 Å and all of the Cm2–Fe pairs at 5.21 Å)", "energy_meV_per_magnetic_atom": -35}, {"order": "spins opposed in all of the Fe–Fe pairs at 3.67 Å, all of the Cm2–Cm2 pairs at 3.67 Å, all of the Cm2–Fe pairs at 3.71 Å, all of the Cm1–Cm1 pairs at 3.71 Å and none of the Cm2–Fe pairs at 5.21 Å", "energy_meV_per_magnetic_atom": -35}, {"order": "spins opposed in all of the Fe–Fe pairs at 3.67 Å, none of the Cm2–Cm2 pairs at 3.67 Å, half of the Cm2–Fe pairs at 3.71 Å, none of the Cm1–Cm1 pairs at 3.71 Å and half of the Cm2–Fe pairs at 5.21 Å", "energy_meV_per_magnetic_atom": -35}, {"order": "Cm opposed to Fe (spins opposed in none of the Fe–Fe pairs at 3.67 Å, none of the Cm2–Cm2 pairs at 3.67 Å, all of the Cm2–Fe pairs at 3.71 Å, none of the Cm1–Cm1 pairs at 3.71 Å and all of the Cm2–Fe pairs at 5.21 Å)", "energy_meV_per_magnetic_atom": -4.4}, {"order": "parallel spins", "energy_meV_per_magnetic_atom": 0}]}, "ground_state": {"method": "r²SCAN+U", "program": "dft", "energy_above_hull_meV_per_atom": 1}, "notes_on_the_results": {"notes": ["By their coarse meshes of k-points, the list's energies can be several meV off.", "Spins are opposed in all of the Cm2–Cm2 pairs at 3.67 Å and in all of the Fe–Fe pairs at 3.67 Å.", "This is the lowest state found from 28 collinear starts. The list's distances and energies, per Fe or Cm atom, are from rougher runs with fewer k-points, on the structure relaxed from parallel spins. With the two compared states relaxed and with the full k-points, this state lies 36 meV per Fe or Cm atom below parallel spins. The list leaves out further states, from −34 up."]}}